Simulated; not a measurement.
{"formula": "Ag2SnF6", "space_group": "P2_1/c", "property": "band gap", "method": {"name": "HSE06, without phonons or spin–orbit coupling, but for the values that name the coupling", "program": "dft", "known_error": "In our tests on 80 compounds of Cu or Ag, HSE06 missed the measured gap by 0.35 eV on average, and was usually too narrow."}, "notes": ["The change that spin–orbit coupling makes to the gap is from HSE06 made self-consistent with it.", "Coordinates of k are in the reciprocal axes of the conventional cell."], "caution": "The crystal's structure or ground state is in some doubt; see the notes after the results.", "values": {"band_gap_eV": 3.54, "gap_type": "indirect", "valence_top_at": "zone-boundary point k = (0.5, 0, 0)", "conduction_bottom_at": "Γ", "least_direct_gap_eV": 3.62, "least_direct_gap_at": "Γ", "band_gap_with_spin_orbit_eV": 3.46, "least_direct_gap_with_spin_orbit_eV": 3.54}, "structure": {"cell": {"a": 5.935, "b": 5.987, "c": 9.616, "beta": 119.24}, "sites": [["Ag", "4e", 0.3228, 0.0716, 0.7737], ["Sn", "2a", 0, 0, 0], ["F", "4e", 0.0395, 0.0977, 0.2067], ["F", "4e", 0.2439, 0.7502, 0.1053], ["F", "4e", 0.3043, 0.1836, 0.0414]], "relaxed_in": "r²SCAN", "starting_structure": "a calculated one from the Open Quantum Materials Database"}, "ground_state": {"method": "r²SCAN", "program": "dft", "energy_above_hull_meV_per_atom": 23, "band_gap_eV": 2.04, "band_gap_with_spin_orbit_eV": 1.95, "magnetic_order": "none"}, "notes_on_the_results": {"notes": ["The remaining notes are on the crystal's structure and ground state.", "The crystal's relaxation moved far from the starting structure.", "The crystal lies 23 meV per atom above another structure of this formula, one from our own calculations in space group C2/m."]}, "run_times": {"this_property": ["HSE06 single point with band energies, 2 runs (18 atoms): 7 s (12 k-points, bands at 1 k-point) and 19 s (36 k-points, bands at 6 k-points) on 16 vCPUs (AMD EPYC).", "HSE06+SOC single point with band energies (18 atoms, 12 k-points, bands at 1 k-point): 43 s on 32 vCPUs (AMD EPYC).", "Together these used 30 vCPU-minutes."]}}